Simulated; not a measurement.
{"formula": "Na4TiO4", "space_group": "P-1", "property": "refractive index and optical absorption", "method": {"name": "r²SCAN by independent particles, moved to HSE06's gap, without excitons, local fields, phonons or spin–orbit coupling", "program": "dft", "known_error": "In our tests on 54 crystals with direct gaps over 1.2 eV, it missed the refractive index measured below the gap by 3% on average, while Abbe numbers were about a quarter too high, and absorption near the edge was often only half the measured."}, "notes": ["The onsets share the error of HSE06's gap. In our tests on 35 oxides of early transition metals to which it gave over 4 eV, HSE06's gap was always wider than the measured one, mostly an edge of absorption, by 1.0 eV on average.", "The remaining notes are on the crystal's structure and ground state.", "In a wide-gap oxide of Ti, V, Nb, Ta, Mo or W, the gap in r²SCAN is typically 0 to 15% below the measured edge of absorption, by our tests."], "caution": "The crystal's structure or ground state is in some doubt; see the notes after the results.", "values": {"refractive_index_at_long_wavelengths": 1.67, "electronic_permittivity": 2.8, "refractive_index_at_589_nm": 1.7, "refractive_index_at_589_nm_by_polarisation": {"at 25° from a": 1.69, "at 43° from b": 1.69, "at 30° from c": 1.72}, "birefringence_at_long_wavelengths": 0.023, "birefringence_at_589_nm": 0.025, "abbe_number": 34, "onset_of_direct_absorption_at_1_per_μm_eV": 5.58, "onset_above_band_gap_eV": 0.63, "onset_of_direct_absorption_at_10_per_μm_eV": 6.31, "direct_absorption_at_589_nm_per_μm": 0, "efficiency_of_an_ideal_solar_cell_0.5_μm_thick_by_direct_absorption_percent": 0.0}, "structure": {"cell": {"a": 5.728, "b": 5.74, "c": 8.65, "alpha": 81.75, "beta": 71.49, "gamma": 68.33}, "sites": [["Na", "2i", 0.0207, 0.266, 0.4351], ["Na", "2i", 0.1098, 0.7266, 0.1845], ["Na", "2i", 0.2583, 0.2424, 0.0114], ["Na", "2i", 0.4444, 0.2428, 0.6013], ["Ti", "2i", 0.342, 0.72, 0.7579], ["O", "2i", 0.1358, 0.5259, 0.8046], ["O", "2i", 0.2055, 0.9759, 0.6232], ["O", "2i", 0.3336, 0.4719, 0.3643], ["O", "2i", 0.3501, 0.842, 0.9374]], "relaxed_in": "r²SCAN", "starting_structure": "a calculated one from the Materials Project"}, "ground_state": {"method": "r²SCAN", "program": "dft", "energy_above_hull_meV_per_atom": 0, "magnetic_order": "none"}, "notes_on_the_results": {"notes": ["Every transition is moved up by 0.98 eV, which makes the least direct gap 5.01 eV, as in HSE06. The band gap in HSE06 is 4.95 eV, and without phonons nothing is absorbed between the two.", "The transition across r²SCAN's least direct gap, at Γ, is weak: its Kane energy 2|p|²/m is 0.06 eV, as a mean over polarisations. The first transition at that point whose mean Kane energy is 1 eV or more lies 1.39 eV higher.", "Direct absorption that is under 1 per μm, but can still matter in a thick piece, begins at the least direct gap of 5.01 eV.", "Some polarisation reaches 1 per μm at 5.47 eV, and at 5.76 eV all of them do, a spread of 0.29 eV. The first polarisation lies at 50° from a and the last at 16° from b, 79° apart.", "Up to 12 eV, the mean ε₂, smoothed, has peaks of 5.2 at 6.9 eV, 5.3 at 7.8 eV and 5.2 at 9.0 eV.", "The remaining notes are on the crystal's structure and ground state.", "Learned potentials relaxed some other structures of this formula and put them higher, and DFT didn't calculate them, so one may still be lower."]}, "run_times": {"this_property": ["HSE06 single point with band energies (18 atoms, 24 k-points, bands at 6 k-points): 25 s on 16 vCPUs (AMD EPYC).", "r²SCAN single point with independent-particle optics, 2 runs (18 atoms, 75 k-points): 8 s (1 k-point for the optics, 42 empty bands) and 2.1 min (64 empty bands) on 16 vCPUs (AMD EPYC).", "Together these used 43 vCPU-minutes."]}}